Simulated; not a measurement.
{"formula": "YCrTeO6", "space_group": "P-31c", "property": "a calculation that gave no result", "of": {"calculation": "a search for hops corrected by DFT", "settings": {"ion": "Y", "by": "interstitial", "directions": 1}}, "method": {"name": "a search for hops corrected by DFT, for the crystal as relaxed in r²SCAN+U (U = 1 eV on Cr)", "program": "UPET 0.3.1, and the DFT code"}, "notes": ["The remaining notes are on the crystal's structure and ground state.", "In our tests on oxides, the gap in r²SCAN with a U missed measured ones by 0.5 eV on average, and was about as often too wide as too narrow.", "r²SCAN+U can choose the wrong magnetic order, or give one to a crystal that really has none."], "caution": "The crystal's structure or ground state is in some doubt; see the notes after the results.", "structure": {"cell": {"a": 5.121, "c": 9.728}, "sites": [["Y", "2b", 0, 0, 0], ["Cr", "2c", "1/3", "2/3", 0.25], ["Te", "2d", "2/3", "1/3", 0.25], ["O", "12i", 0.009, 0.3655, 0.6403]], "relaxed_in": "r²SCAN+U (U = 1 eV on Cr)", "starting_structure": "a calculated one from the Materials Project"}, "ground_state": {"method": "r²SCAN+U", "program": "dft", "energy_above_hull_meV_per_atom": 0, "magnetic_order": "antiferromagnetic"}, "notes_on_the_results": {"notes": ["No barrier is given for interstitial Y, since DFT didn't settle the saddle in 10 steps from the learned potential's structure. The search ran in the learned potential PET-OMat, in a supercell of 72 atoms that repeats every 9.7 Å, with the crystal's lattice held. The interstitial is made by adding Y³⁺, against a uniform background charge. A real interstitial may take a lower charge than that. As the potential relaxes it, without DFT, the interstitial is at (0.67, 0.33, 0.02), with 6 O at 2.16 to 2.30 Å, 1 Te at 2.75 Å and 1 Cr at 2.83 Å. Energies are counted from the interstitial's lowest form, and the potential's values, with the same correction for the cell's size, are in brackets. Those values, all of the potential's other figures below and the lengths of the hops come from structures that the potential relaxed and DFT didn't. The hop calculated in r²SCAN+U is one of 2.98 Å, with its saddle at 2.35 eV (1.81). DFT's steps broke off before they had settled the saddle at 2.35 eV, so that energy is only the last step's, and is no result. The potential's own energies, on structures that it relaxed and DFT didn't, give 1.81 eV. Taken as they stand, DFT's give a path in the ab plane at 2.35 eV, which includes −0.34 eV for the cell's size, from structures that the potential relaxed and DFT didn't. That figure comes from a run that broke down, so it is no result. In the supercell the potential has 2.15 eV for the saddle that limits its own easiest path, and on the same structures, with no atom moved, a second potential, MACE-MPA-0, has 2.05 eV.", "The remaining notes are on the crystal's structure and ground state.", "Learned potentials relaxed some other structures of this formula and put them higher, and DFT didn't calculate them, so one may still be lower."]}, "run_times": {"this_calculation": ["The learned potential PET-OMat, relaxations and nudged elastic bands for an interstitial's hops, then single points of the smaller cell in MACE-MPA-0 (73 atoms, at least 6 paths, minima and saddles relaxed again with 217 atoms): 62 min on 16 vCPUs (AMD EPYC).", "The learned potential PET-OMat, finite-difference Hessian to precondition DFT's steps, 2 runs (73 atoms): 53 s each on 4 vCPUs (AMD EPYC).", "r²SCAN+U single point, 21 runs (73 atoms, 1 k-point, spin-polarised, charged cell): 35 to 71 s each on 4 vCPUs (AMD EPYC), summing to 17 min.", "Together these used 18 vCPU-hours."]}}